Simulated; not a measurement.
{"material": "amorphous SiO₂/largely crystalline HfO₂ with an oxide layer of 50% Ca and 50% Pr", "family": "dipole layers between amorphous silica and largely crystalline hafnia", "design": {"dopant": "Pr", "codopant": "Ca", "share": 50}, "added_cations_1e14_per_cm2": {"Ca": 3.63, "Pr": 3.63}, "method": "Learned potentials made this structure. NEP89 quenched the two films, and PET-MAD relaxed them, and then, with every mass set to 25 u, melted the middle of the stack at 5000 K, held it at 3200 K for 4.5 ps, cooled it to 1400 K in 9 ps and then to 100 K, and relaxed it. r²SCAN in our DFT code at 500 eV (PAW, Γ point, dipole correction) then relaxed it for up to 12 steps, towards 0.12 eV/Å. Atoms tagged 0 stayed where the potentials put them, and those tagged 2 moved as one body. The undoped stacks' and crystalline oxides' values were calculated beforehand in our DFT code, with the same PAW files. A threshold shift is the vacuum step of a blank, which is the same stack with a layer of HfO₂, less this stack's. The learned potential is poor for open 4f shells, so it melted La in place of Pr, and only the DFT relaxation tells the two apart. There Pr is trivalent, with its 4f electrons held in the core, so their levels are left out of the gap.", "check_against_measurements": "This method missed its check: for six elements, differences between mean shifts were 0.32 V off, where 0.25 was allowed and predicting no change gives 0.44. That supports a large change's direction, and not its size. The other quantities are unchecked. No measured shift was compared for Ca. No measured shift was compared for Pr.", "limits": "There is no silicon channel, gate metal or fixed charge, and the layer was put at the interface by hand. The potentials have no explicit long-range electrostatics. PET-MAD's energies favour large dipoles more than r²SCAN's do, so it probably exaggerates differences between layers. The slab's free faces can set its gap. The melt's height is fixed by an assumed volume for each oxide, which the added thickness mostly repeats.", "note": "This is one small glass. Its step scatters from glass to glass by 0.6 to 1.2 V, depending on the layer, so only the mean of many is a prediction. A state's shares are as our DFT code divides it among the atoms, and another division would give other shares.", "caution": "Some of these results are doubtful; see the notes after them.", "zero_of_the_shifts": "The blank only adds HfO₂ to HfO₂, which should shift nothing, yet its vacuum step lies 0.26 ± 0.05 V from that of the stack with no layer, for an unknown cause. So the zero of these shifts is unsure by about that much, and those from the blank were mostly more negative than the measured ones.", "threshold_shift_of_all_cells_V": {"mean": -0.807, "standard_error": 0.086, "cells": 125, "mean_from_the_stack_with_no_layer": -0.549}, "r2SCAN": {"vacuum_step_hafnia_less_silica_eV": -0.399, "slab_gap_eV": 3.779, "highest_filled_state_shares": {"O": 0.95, "Si": 0.0, "Hf": 0.05, "Pr": 0.0, "Ca": 0.0}, "lowest_empty_state_shares": {"O": 0.44, "Si": 0.01, "Hf": 0.51, "Pr": 0.04, "Ca": 0.01}, "threshold_shift_V": -1.101, "largest_force_left_eV_per_angstrom": 0.104, "dopants": {"Ca": {"effective_coordination_number": 4.91, "oxygen_bond_angstrom": 2.354, "share_of_its_oxygens_on_Si": 0.47, "share_of_its_oxygens_on_Hf": 0.67}, "Pr": {"effective_coordination_number": 5.21, "oxygen_bond_angstrom": 2.384, "share_of_its_oxygens_on_Si": 0.24, "share_of_its_oxygens_on_Hf": 0.86}}, "Si_O_Si_bridges": 42, "oxygens_on_one_Si": 12, "O_O_bonds": 0}, "structure_from_the_learned_potentials": {"cell_angstrom": [10.5, 10.5, 29.0], "elements": "O Si O O O O Si O O O Si O O O Si O O Si O Si O Si O O O Si O Si Si O Si Si O O O O Si O O O O O Si O O O O O Si Si Si Si O O O O O O O O Si O O Si Si Si O O Si O Si O O Hf O Hf Hf Hf Hf O Hf O Hf Hf O O Hf O Hf O Hf O Hf O O Hf O O O Hf O Hf O O O O O O O O O O Hf O O O O O O O O O O O Hf Hf Hf O Hf O O Hf O O O O Hf O Hf O Hf O O O O O O O Pr Pr O O Pr Pr Ca Ca Ca O O O Ca O", "tags": "010100001001101001000101011101000010001111011110110101011011111010010011112211221221121212112222111112212221122121222111122212211112121112222121111111111111111111", "positions_angstrom": [[2.121, 7.28, 5.185], [5.986, 9.052, 9.802], [10.264, 1.556, 7.92], [6.526, 4.305, 10.573], [2.691, 8.242, 7.674], [8.355, 8.876, 6.739], [4.831, 10.38, 6.068], [0.05, 10.174, 5.959], [5.412, 2.166, 11.623], [6.27, 8.581, 8.307], [0.687, 0.964, 6.696], [0.366, 6.767, 12.351], [1.601, 2.746, 9.754], [10.127, 7.461, 5.556], [1.54, 6.568, 11.289], [0.096, 8.623, 7.972], [5.405, 4.219, 6.334], [5.147, 4.942, 10.026], [1.073, 3.748, 7.524], [0.381, 2.865, 8.679], [3.674, 9.359, 5.49], [0.083, 1.693, 13.698], [3.021, 3.514, 5.661], [7.028, 8.423, 10.916], [0.8, 4.905, 5.201], [6.624, 3.213, 11.831], [2.794, 7.413, 12.003], [2.808, 2.486, 13.65], [0.868, 6.426, 5.768], [8.009, 2.442, 11.555], [1.425, 3.586, 5.949], [3.498, 0.993, 8.291], [4.831, 1.484, 5.594], [4.603, 10.494, 7.661], [0.265, 0.702, 16.781], [6.742, 6.724, 6.577], [9.913, 8.779, 6.509], [4.023, 2.496, 7.893], [3.524, 0.95, 9.885], [9.792, 4.397, 12.046], [9.204, 4.209, 17.862], [6.723, 4.12, 13.172], [6.857, 8.356, 6.821], [3.917, 3.932, 10.018], [1.911, 4.984, 11.265], [9.684, 3.273, 9.702], [4.784, 6.041, 11.162], [1.055, 6.288, 7.387], [2.556, 3.553, 10.754], [4.343, 7.554, 11.507], [1.317, 7.613, 8.277], [6.79, 8.733, 12.556], [0.813, 2.128, 5.546], [7.874, 7.883, 13.329], [2.126, 0.716, 7.439], [4.012, 10.484, 12.184], [1.667, 1.376, 13.951], [6.137, 9.443, 5.825], [0.197, 8.721, 15.604], [1.364, 7.213, 9.831], [4.718, 0.816, 11.01], [10.424, 1.852, 12.063], [2.881, 2.654, 12.033], [5.452, 5.758, 6.948], [10.018, 10.19, 15.804], [3.242, 7.932, 6.156], [4.287, 6.706, 6.341], [5.92, 0.121, 10.129], [4.372, 2.923, 6.35], [5.309, 5.519, 8.554], [9.508, 2.987, 11.315], [5.272, 7.952, 12.775], [4.133, 9.531, 20.214], [0.44, 5.03, 13.762], [2.457, 3.346, 21.794], [4.207, 4.76, 22.28], [4.36, 5.529, 17.98], [9.555, 3.269, 19.65], [4.207, 10.008, 22.294], [5.961, 5.872, 22.0], [6.059, 8.437, 19.787], [9.456, 3.342, 21.798], [0.707, 4.758, 22.28], [4.798, 10.449, 14.067], [0.515, 9.836, 20.059], [2.457, 0.62, 21.998], [8.033, 5.795, 18.303], [4.206, 8.634, 23.765], [4.309, 8.973, 16.609], [7.703, 3.385, 23.753], [4.545, 2.326, 16.72], [9.878, 0.356, 14.269], [9.458, 2.092, 23.382], [2.456, 8.594, 21.81], [4.204, 3.388, 23.751], [0.708, 10.006, 22.294], [7.348, 5.94, 16.441], [7.904, 2.098, 19.46], [0.839, 7.306, 19.736], [2.253, 3.789, 19.566], [6.504, 2.174, 16.152], [7.709, 4.758, 22.284], [0.707, 6.192, 23.811], [5.831, 9.128, 17.973], [4.208, 0.949, 23.81], [5.954, 3.348, 21.796], [5.955, 8.596, 21.81], [9.307, 5.686, 14.516], [1.689, 6.355, 14.77], [0.708, 0.948, 23.812], [0.71, 3.387, 23.751], [6.53, 10.244, 12.955], [2.457, 7.339, 23.389], [5.856, 9.457, 15.424], [7.713, 6.192, 23.814], [9.457, 0.615, 22.002], [5.959, 0.62, 22.0], [0.781, 2.276, 19.468], [0.546, 4.661, 20.227], [2.414, 5.453, 18.354], [3.412, 9.088, 14.682], [9.458, 5.87, 21.996], [9.455, 8.592, 21.809], [4.207, 6.193, 23.809], [6.204, 3.272, 19.727], [7.706, 10.006, 22.296], [5.958, 2.096, 23.381], [9.386, 7.355, 17.895], [2.732, 7.984, 19.8], [5.381, 1.918, 18.55], [3.801, 0.454, 16.665], [2.458, 2.097, 23.379], [2.572, 8.678, 17.936], [2.456, 5.872, 21.995], [6.182, 4.688, 18.326], [4.508, 7.018, 19.437], [9.649, 8.338, 19.734], [7.708, 0.947, 23.815], [9.459, 7.338, 23.389], [0.707, 8.634, 23.765], [5.959, 7.341, 23.391], [7.869, 4.568, 20.191], [7.702, 8.632, 23.767], [7.716, 9.729, 20.072], [4.157, 1.957, 14.398], [10.143, 3.092, 14.405], [7.633, 7.186, 19.748], [2.345, 3.964, 14.121], [7.256, 0.528, 17.804], [3.921, 5.77, 14.57], [4.231, 6.919, 16.525], [8.536, 9.891, 16.334], [7.925, 3.896, 15.476], [1.868, 0.568, 18.33], [8.31, 7.765, 15.56], [1.023, 7.003, 17.093], [1.436, 8.543, 13.81], [2.936, 2.736, 17.991], [4.227, 4.293, 20.073], [4.511, 8.438, 10.187], [8.206, 5.95, 12.346], [4.378, 4.331, 16.242]]}, "structure_after_r2SCAN": {"cell_angstrom": [10.5, 10.5, 29.0], "elements": "O Si O O O O Si O O O Si O O O Si O O Si O Si O Si O O O Si O Si Si O Si Si O O O O Si O O O O O Si O O O O O Si Si Si Si O O O O O O O O Si O O Si Si Si O O Si O Si O O Hf O Hf Hf Hf Hf O Hf O Hf Hf O O Hf O Hf O Hf O Hf O O Hf O O O Hf O Hf O O O O O O O O O O Hf O O O O O O O O O O O Hf Hf Hf O Hf O O Hf O O O O Hf O Hf O Hf O O O O O O O Pr Pr O O Pr Pr Ca Ca Ca O O O Ca O", "tags": "010100001001101001000101011101000010001111011110110101011011111010010011112211221221121212112222111112212221122121222111122212211112121112222121111111111111111111", "positions_angstrom": [[2.121, 7.28, 5.185], [5.912, 8.984, 9.815], [10.264, 1.556, 7.92], [6.462, 4.216, 10.559], [2.691, 8.242, 7.674], [8.355, 8.876, 6.739], [4.831, 10.38, 6.068], [0.05, 10.174, 5.959], [5.322, 2.081, 11.626], [6.27, 8.581, 8.307], [0.687, 0.964, 6.696], [0.278, 6.715, 12.323], [1.596, 2.648, 9.711], [10.127, 7.461, 5.556], [1.453, 6.503, 11.265], [0.096, 8.623, 7.972], [5.405, 4.219, 6.334], [5.11, 4.896, 10.013], [1.073, 3.748, 7.524], [0.381, 2.865, 8.679], [3.674, 9.359, 5.49], [-0.101, 1.704, 13.667], [3.021, 3.514, 5.661], [6.915, 8.375, 10.969], [0.8, 4.905, 5.201], [6.552, 3.101, 11.802], [2.733, 7.253, 12.034], [2.623, 2.525, 13.606], [0.868, 6.426, 5.768], [7.935, 2.366, 11.439], [1.425, 3.586, 5.949], [3.498, 0.993, 8.291], [4.831, 1.484, 5.594], [4.603, 10.494, 7.661], [-0.061, 0.727, 16.674], [6.742, 6.724, 6.577], [9.913, 8.779, 6.509], [4.023, 2.496, 7.893], [3.472, 0.912, 9.872], [9.555, 4.444, 12.014], [8.757, 4.154, 17.808], [6.648, 3.969, 13.162], [6.857, 8.356, 6.821], [3.858, 3.919, 9.986], [1.764, 4.925, 11.107], [9.688, 3.328, 9.674], [4.796, 5.985, 11.17], [1.055, 6.288, 7.387], [2.495, 3.516, 10.712], [4.266, 7.469, 11.514], [1.317, 7.613, 8.277], [6.641, 8.721, 12.604], [0.813, 2.128, 5.546], [7.723, 7.879, 13.378], [2.126, 0.716, 7.439], [3.852, 10.4, 12.15], [1.48, 1.429, 13.946], [6.137, 9.443, 5.825], [-0.195, 8.713, 15.581], [1.345, 7.243, 9.837], [4.625, 0.736, 11.024], [10.346, 1.935, 12.032], [2.808, 2.631, 11.999], [5.452, 5.758, 6.948], [9.668, 10.21, 15.72], [3.242, 7.932, 6.156], [4.287, 6.706, 6.341], [5.83, 0.048, 10.144], [4.372, 2.923, 6.35], [5.309, 5.519, 8.554], [9.4, 3.023, 11.266], [5.143, 7.892, 12.81], [3.633, 9.54, 20.185], [0.155, 5.029, 13.776], [1.972, 3.306, 21.764], [3.722, 4.72, 22.25], [3.879, 5.477, 17.999], [9.095, 3.22, 19.628], [3.721, 9.967, 22.263], [5.476, 5.832, 21.97], [5.579, 8.395, 19.768], [8.97, 3.302, 21.768], [0.221, 4.718, 22.25], [4.531, 10.412, 14.075], [0.067, 9.794, 19.992], [1.971, 0.58, 21.967], [7.56, 5.731, 18.252], [3.72, 8.594, 23.735], [3.868, 8.982, 16.605], [7.218, 3.345, 23.722], [4.156, 2.321, 16.698], [9.672, 0.346, 14.155], [8.972, 2.052, 23.352], [1.971, 8.554, 21.78], [3.718, 3.348, 23.721], [0.223, 9.966, 22.263], [6.963, 5.848, 16.365], [7.451, 2.056, 19.404], [0.364, 7.277, 19.674], [1.772, 3.748, 19.534], [6.137, 2.183, 16.206], [7.224, 4.718, 22.253], [0.221, 6.152, 23.781], [5.343, 9.154, 17.988], [3.722, 0.909, 23.78], [5.469, 3.308, 21.766], [5.469, 8.555, 21.78], [9.009, 5.667, 14.501], [1.324, 6.36, 14.84], [0.222, 0.908, 23.782], [0.224, 3.346, 23.72], [6.313, 10.217, 13.01], [1.972, 7.299, 23.359], [5.502, 9.447, 15.478], [7.227, 6.152, 23.783], [8.971, 0.575, 21.972], [5.474, 0.58, 21.969], [0.315, 2.234, 19.422], [0.061, 4.62, 20.19], [1.923, 5.386, 18.297], [3.121, 9.001, 14.618], [8.973, 5.83, 21.965], [8.97, 8.552, 21.778], [3.722, 6.153, 23.779], [5.742, 3.223, 19.697], [7.22, 9.966, 22.265], [5.472, 2.056, 23.35], [8.9, 7.334, 17.856], [2.245, 8.017, 19.769], [4.932, 1.854, 18.54], [3.358, 0.461, 16.584], [1.972, 2.056, 23.349], [2.116, 8.696, 17.884], [1.97, 5.832, 21.965], [5.715, 4.654, 18.305], [3.992, 7.007, 19.439], [9.18, 8.31, 19.704], [7.222, 0.907, 23.785], [8.973, 7.298, 23.359], [0.222, 8.593, 23.735], [5.474, 7.301, 23.361], [7.405, 4.522, 20.148], [7.217, 8.592, 23.736], [7.244, 9.682, 20.03], [3.94, 1.965, 14.378], [9.899, 3.079, 14.387], [7.117, 7.128, 19.678], [2.115, 4.017, 13.984], [6.804, 0.466, 17.788], [3.547, 5.876, 14.614], [3.854, 6.928, 16.593], [8.166, 9.987, 16.225], [7.688, 3.799, 15.494], [1.461, 0.566, 18.273], [7.959, 7.764, 15.624], [0.569, 6.979, 17.12], [1.09, 8.48, 13.818], [2.525, 2.69, 17.991], [3.756, 4.261, 20.031], [4.435, 8.342, 10.176], [7.882, 5.891, 12.415], [3.912, 4.316, 16.242]]}, "notes_on_the_results": {"known_limit": "Where our DFT code holds a lanthanide's 4f shell in the core, it uses pslibrary's PAW files with an added f projector. That projector was set by agreement with VASP, so a repeat in VASP isn't wholly independent. "}, "run_times": ["melt and quench of 2 cells with the learned potential PET-MAD, 64 runs (162 atoms): 2,072 to 5,404 s each on 4 vCPUs (AMD EPYC, Intel Xeon).", "r²SCAN relaxation in our DFT code, 126 runs (162 atoms): 146 to 1,388 s each on 16 vCPUs (AMD EPYC, Intel Xeon).", "HSE06 single point in our DFT code, 4 runs (162 atoms): 453 to 1,267 s each on 16 vCPUs (AMD EPYC, Intel Xeon)."]}